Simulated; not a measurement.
{"formula": "Y5Pt3", "space_group": "P6_3/mcm", "property": "surface energy and work function", "of": {"face": "(1 0 -1 1)", "terminations": ["YPt, with Y at 0.39 Å beneath it as cut", "Y, with Pt at 0.11 Å beneath it as cut"]}, "method": {"name": "r²SCAN on a slab", "program": "dft", "known_error": "In our r²SCAN tests, work functions were 0.2 eV too low on average and up to 0.7 (37 faces of 16 crystals), and five elements' mean surface energies within 21% of measurement; compounds' are untested."}, "notes": ["The surface stress is rough: in our test on one face of a metal, it went from 0.8 to 1.9 N/m with the mesh and the thickness.", "The cut breaks 22.2 Y–Pt (2.92 to 3.33 Å) and 22.2 Y–Y (3.10 to 3.74 Å) bonds per nm², for the two new faces together.", "The slab's two sides differ, so its energy and stress are their means, and any pair of numbers is in the order of the terminations.", "The slab is bare and stoichiometric. A learned potential (PET-OMat) chose its cut and starting positions, from which r²SCAN relaxed it, with its middle held. A reconstruction may have been missed, and no other thickness was tried.", "The values leave out spin–orbit coupling.", "The remaining notes are on the crystal's structure and ground state.", "A real form can lie above another if it is made at high pressure or temperature. DFT can also misrank two forms, as r²SCAN puts rutile above anatase, and hcp Co above bcc."], "values": {"mean_surface_energy_J_per_m2": 1.1, "work_function_eV": [3.13, 2.97], "mean_tensile_surface_stress_averaged_over_directions_N_per_m": 0.4, "outer_atoms_move_out_from_slab_middle_A": [{"Pt": -0.24, "Y": -0.45}, {"Y": 0.06}]}, "structure": {"cell": {"a": 8.445, "c": 6.193}, "sites": [["Y", "4d", "1/3", "2/3", 0], ["Y", "6g", 0.248, 0, 0.25], ["Pt", "6g", 0.6055, 0, 0.25]], "relaxed_in": "r²SCAN", "starting_structure": "a calculated one from the Materials Project", "slab": {"atoms": 48, "thickness_A": 14.2, "surface_cell": {"a": 8.45, "b": 10.47, "gamma": 66.2}}}, "ground_state": {"method": "r²SCAN", "program": "dft", "energy_above_hull_meV_per_atom": 41, "magnetic_order": "none"}, "notes_on_the_results": {"notes": ["Another cut of this face gives 1.15 J/m².", "The remaining notes are on the crystal's structure and ground state.", "The crystal lies 41 meV per atom above another structure of this formula, one from Alexandria in space group P4/ncc."]}, "run_times": {"this_property": ["The learned potential PET-OMat, first guess at the structure, which DFT may not use (16 atoms): 10 s on 4 vCPUs (AMD EPYC).", "The learned potential PET-OMat, screening and relaxations of candidate slabs, 3 runs (at most 112 atoms): from 98 s (1 face) to 4.3 min (12 faces) on 16 vCPUs (AMD EPYC), summing to 8.2 min.", "r²SCAN relaxation in a fixed cell, 5 runs (cell with vacuum): from 33 s (32 atoms, 25 k-points, 5 steps) to 4.1 min (48 atoms, 20 k-points, 8 steps) on 16 vCPUs (AMD EPYC), summing to 10 min.", "r²SCAN single point, 9 runs: from 12 s (16 atoms, 539 k-points) to 2.6 min (48 atoms, 42 k-points, cell with vacuum) on 16 vCPUs (AMD EPYC), summing to 10 min.", "Together these used 7.6 vCPU-hours.", "These runs were for 5 cuts of its faces together."]}}